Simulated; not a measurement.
{"formula": "Y3BiSe", "space_group": "Pnma", "property": "plasma frequency and Fermi velocity", "method": {"name": "r²SCAN+rVV10", "program": "The DFT code and BoltzTraP2 26.3.1", "known_error": "In our tests on 28 metals, its plasma frequencies missed the measured ones by 13% in the median and were mostly too high, most of all in the magnets Fe and FeSn, at 1.7 and 2.6 times the measured."}, "notes": ["BoltzTraP2 interpolated the bands from 295 irreducible k-points. The sums over the Fermi surface are at 300 K, without spin–orbit coupling. The plasma frequency is Drude's, unscreened. All electrons are taken to have one mean free path λ, which isn't calculated. Correlations that make electrons heavier are left out.", "These are the figures of the magnetic order that is given, and can change much with that order.", "The remaining notes are on the crystal's structure and ground state.", "r²SCAN+rVV10 can give a metal moments that are too large, or that the real one lacks, and can choose the wrong order."], "caution": "The crystal's structure or ground state is in some doubt; see the notes after the results.", "structure": {"cell": {"a": 8.843, "b": 4.158, "c": 14.888}, "sites": [["Y", "4c", 0.0307, 0.25, 0.1143], ["Y", "4c", 0.1578, 0.25, 0.5188], ["Y", "4c", 0.2987, 0.25, 0.7786], ["Bi", "4c", 0.4296, 0.25, 0.1759], ["Se", "4c", 0.164, 0.25, 0.9453]], "relaxed_in": "r²SCAN+rVV10", "starting_structure": "a calculated one from the Alexandria database"}, "values": {"plasma_frequency_eV": 1.81, "rms_fermi_velocity_1e5_m_per_s": 2.66, "resistivity_times_mean_free_path_1e-16_ohm_m2": 42.1, "lowest_plasma_frequency_eV": 1.1, "highest_plasma_frequency_eV": 2.17, "resistivity_times_mean_free_path_along_best_axis_1e-16_ohm_m2": 30.9, "resistivity_times_mean_free_path_along_worst_axis_1e-16_ohm_m2": 106}, "ground_state": {"method": "r²SCAN+rVV10", "program": "dft", "energy_above_hull_meV_per_atom": 28, "magnetic_order": "antiferromagnetic", "kind_of_order_is_decided_in_this_method": false}, "notes_on_the_results": {"notes": ["The plasma frequency is 2.17 eV along b, 1.98 along a and 1.10 along c, with a root mean square of 1.81. On their own k-mesh, these sums have 0.49 states per eV and atom at the Fermi level.", "The resistivity times λ is 30.9 × 10⁻¹⁶ Ω m² along b, 33.9 along a and 106 along c, with a harmonic mean of 42.1.", "The remaining notes are on the crystal's structure and ground state.", "The magnetic order is undecided, since the lowest states are too close to rank with confidence."]}, "run_times": {"this_property": ["r²SCAN+rVV10 single point with band energies, 5 runs (20 atoms, 180 k-points, spin-polarised): from 82 s (bands at 50 k-points) to 3.5 min (bands at 320 k-points) on 16 vCPUs, summing to 13 min.", "BoltzTraP2, band interpolation and Boltzmann transport, 3 runs (20 atoms, 18 bands): from 3 s (50 irreducible k-points) to 3 s (295 irreducible k-points) on 4 vCPUs (AMD EPYC), summing to 9 s.", "Together these used 3.4 vCPU-hours."]}}